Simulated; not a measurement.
{"formula": "LaRu", "space_group": "P6_3/mmc", "property": "relaxed structure and formation energy", "method": {"name": "r²SCAN", "program": "dft", "known_error": "On alloys and other crystals with few anions or none in our tests, it missed measured formation enthalpies by 0.05 eV per atom and volumes by 1.5% on average. Its competing phases and elements may have used one too. Put on one zero, their energies agreed within 0.13 meV per atom in nine of ten, but about one magnetic run in fifty ended in another state."}, "notes": ["A learned potential took the relaxation's first steps, and DFT finished it. No distortion of lower symmetry was looked for, except any that an order of spins or orbitals brings, so the crystal may be unstable against one.", "The hull is built from a list of measured and predicted phases of these elements, in the same method. Most of those were relaxed by a learned potential and then loosely by DFT, which in a few left the potential's cell as it was.", "In our tests the cohesive energies of 22 transition metals missed by 0.4 eV per atom on average, and a compound carries its elements' errors in proportion.", "The states at the Fermi level are averaged over about 0.1 eV.", "The formation energy is relative to double hcp La and hcp Ru.", "Our list of phases has no other structure of this formula, so none was compared."], "values": {"formation_energy_eV_per_atom": -0.244, "energy_above_hull_meV_per_atom": 0, "cohesive_energy_eV_per_atom": 5.36, "band_gap_eV": 0.0, "states_at_fermi_level_per_eV_per_atom": 0.46, "unenhanced_sommerfeld_coefficient_mJ_per_K2_per_mol_of_atoms": 1.1, "density_g_per_cm3": 7.82, "volume_Å3_per_atom": 25.49, "magnetic_order": "none", "dimensions_of_bonding": 3, "is_polar": false, "nearest_neighbours_Å": {"Ru–Ru": 2.42, "La–Ru": 3.09}, "neighbours": {"La": "6 Ru at 3.09 Å and 6 La at 3.74 Å", "Ru": "2 Ru at 2.42 Å (180° apart) and 6 La at 3.09 Å"}, "lowest_mixture_of_other_formulas": [{"formula": "La2Ru", "space_group": "Pnma", "share_of_atoms": 0.75, "formation_energy_eV_per_atom": -0.319, "structure_is_from": "OQMD"}, {"formula": "Ru", "share_of_atoms": 0.25}], "energy_above_that_mixture_meV_per_atom": -4}, "structure": {"cell": {"a": 4.934, "c": 4.835}, "sites": [["La", "2c", "1/3", "2/3", 0.25], ["Ru", "2a", 0, 0, 0]], "relaxed_in": "r²SCAN", "before_relaxation": {"source": "a calculated one from the Open Quantum Materials Database", "space_group": "P6_3/mmc", "cell": {"a": 4.91, "c": 4.903}, "sites": [["La", "2c", "1/3", "2/3", 0.25], ["Ru", "2a", 0, 0, 0]]}}, "notes_on_the_results": {"notes": ["The relaxed crystal is itself among the listed phases, one from OQMD.", "No lower state came from starting with parallel or opposed spins."]}, "run_times": {"relaxation_and_ground_state": ["The learned potential PET-MAD, first guess at the structure, which DFT may not use (4 atoms): 12 s on 4 vCPUs (AMD EPYC).", "r²SCAN single point, 10 runs: from 5 s (4 atoms, 384 k-points, light settings) to 17 s (8 atoms, 196 k-points, spin-polarised, light settings) on 4 vCPUs (AMD EPYC), summing to 1.7 min.", "r²SCAN relaxation (4 atoms, 8×8×8 k-mesh, 5 steps): 8 s on 4 vCPUs (AMD EPYC).", "r²SCAN relaxation (4 atoms, 14×14×14 k-mesh, 5 steps): 12 s on 16 vCPUs (AMD EPYC).", "r²SCAN single point with band energies (4 atoms, 8×8×8 k-mesh, bands at 188 k-points): 11 s on 4 vCPUs (AMD EPYC).", "Together these used 12 vCPU-minutes."]}}